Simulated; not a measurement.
{"material": "amorphous Sb₂₃As₁₆Te₆₁", "family": "chalcogenide glasses", "design": {"Ge": 0, "As": 16, "Sb": 23, "Si": 0, "Ga": 0, "chalcogens": {"Te": 100}}, "nominal_atomic_percent": {"Sb": 23, "As": 16, "Te": 61.0}, "method": "One small cell of this glass, which a learned potential quenched from the melt. r²SCAN-D3 in the DFT code relaxed the atoms without spin, in a cell whose volume the potential had set, and HSE06 was run on the result. A gap lies between a cell's highest filled and lowest empty levels at Γ. The gap without tail states leaves about four orbitals per hundred atoms out of each band. The formation energy is from the elements' crystals, with no correction. The quench is many orders of magnitude faster than any real melt's, and the glass has no hydrogen or pores, so a deposited film may be denser or lighter. This composition may crystallise or unmix when it is really melted. In tests r²SCAN-D3 lowered the potential's resting cells by 20 to 75 meV/atom, so the potential's structures are approximate. No glass with Sb and without Ge was compared with measurements. In such selenides this potential has given Sb four Se at 2.72 Å, where measured Ge–Ga–Sb–Se glasses have three at 2.58 Å, so this network may be its artefact.", "check_against_measurements": "None of these values has been checked against measurements.", "atoms_in_the_cell": {"As": 13, "Sb": 19, "Te": 50}, "shows_crystalline_order": false, "formation_energy_ev_per_atom": 0.039, "r2scan_gap_ev": 0.51, "r2scan_gap_without_tail_states_ev": 1.034, "hse06_gap_ev": 0.803, "hse06_gap_without_tail_states_ev": 1.316, "relaxation": {"converged": true, "steps": 18, "energy_change_ev": -2.263, "largest_force_left_ev_per_angstrom": 0.053}, "structure_from_the_learned_potential": {"cubic_cell_side_angstrom": 13.996, "positions_angstrom": {"As": [[0.546, 2.251, 5.834], [8.604, 3.403, 10.196], [6.408, 6.641, 2.072], [1.345, 5.975, 4.746], [2.423, 11.511, 2.8], [4.741, 12.442, 3.028], [0.559, 12.37, 5.88], [6.158, 12.124, 0.083], [10.889, 3.807, 9.206], [6.557, 0.559, 0.594], [6.41, 6.32, 12.004], [13.987, 13.175, 10.774], [9.394, 11.243, 6.245]], "Sb": [[7.957, 4.334, 5.983], [4.931, 3.224, 3.495], [2.812, 5.044, 6.918], [6.936, 0.078, 8.313], [2.496, 7.068, 10.733], [10.468, 11.696, 13.033], [4.045, 13.088, 12.529], [8.836, 6.056, 10.824], [12.112, 12.104, 2.671], [1.141, 3.172, 10.576], [9.089, 3.424, 1.506], [13.579, 8.059, 12.757], [9.059, 8.801, 4.981], [10.135, 7.468, 0.689], [8.202, 0.415, 10.998], [5.106, 10.476, 6.461], [12.3, 1.988, 13.293], [13.75, 5.153, 1.098], [8.334, 12.421, 3.996]], "Te": [[5.578, 8.45, 10.61], [1.261, 3.021, 13.434], [12.159, 1.707, 10.328], [13.62, 13.407, 13.389], [8.485, 7.196, 7.474], [2.225, 9.792, 4.915], [5.866, 4.314, 0.949], [8.781, 5.979, 3.146], [10.525, 0.245, 3.754], [2.03, 11.188, 13.761], [13.734, 9.487, 8.436], [2.291, 0.407, 10.15], [7.448, 2.07, 4.193], [0.709, 10.17, 11.006], [3.168, 2.202, 6.316], [4.694, 13.166, 5.572], [6.683, 3.253, 8.371], [0.931, 13.596, 3.538], [11.417, 7.156, 6.961], [10.852, 8.815, 12.143], [4.051, 0.651, 1.697], [12.452, 10.886, 5.207], [5.448, 5.654, 5.143], [10.909, 9.847, 8.891], [12.599, 7.389, 2.969], [4.422, 11.747, 10.127], [7.483, 11.072, 8.107], [9.606, 0.192, 7.469], [7.328, 8.04, 13.911], [6.416, 9.529, 4.144], [10.945, 12.346, 10.233], [13.739, 6.041, 10.583], [10.188, 4.96, 13.204], [2.611, 6.94, 13.789], [3.01, 7.542, 3.46], [4.144, 9.257, 13.962], [5.493, 7.418, 7.971], [10.656, 2.804, 6.721], [0.113, 4.204, 7.621], [1.591, 4.047, 3.002], [2.466, 8.044, 7.89], [11.98, 3.131, 2.234], [7.711, 11.557, 12.024], [13.428, 0.321, 7.265], [9.597, 10.571, 2.2], [13.749, 9.504, 1.458], [5.89, 1.597, 12.188], [3.684, 4.52, 10.362], [9.657, 0.72, 13.828], [11.649, 5.198, 4.964]]}}, "structure_relaxed_by_dft": {"cubic_cell_side_angstrom": 13.996, "positions_angstrom": {"As": [[0.271, 1.994, 6.065], [8.896, 3.603, 9.86], [6.281, 6.655, 1.961], [1.187, 5.994, 5.001], [2.335, 11.546, 2.861], [4.668, 12.372, 2.911], [0.388, 11.87, 6.31], [6.078, 12.076, 13.904], [10.999, 4.024, 8.569], [6.45, 0.469, 0.482], [6.571, 6.166, 11.935], [13.902, 13.624, 10.527], [9.479, 11.597, 6.094]], "Sb": [[7.849, 4.491, 5.817], [4.883, 3.153, 3.325], [2.857, 4.783, 6.87], [6.915, 0.248, 8.246], [2.48, 7.132, 10.663], [10.459, 11.731, 13.023], [3.995, 12.954, 12.203], [9.058, 6.115, 10.872], [12.381, 12.168, 2.724], [1.076, 3.405, 10.823], [8.947, 3.407, 1.497], [13.633, 8.126, 12.98], [9.272, 9.138, 4.98], [10.174, 7.498, 0.913], [8.126, 0.505, 10.965], [5.278, 10.63, 6.503], [12.468, 1.642, 13.634], [13.83, 5.037, 1.093], [8.364, 12.628, 3.837]], "Te": [[5.642, 8.437, 10.694], [1.305, 2.796, 13.809], [12.27, 1.725, 10.794], [13.54, 13.053, 13.289], [8.47, 7.166, 7.406], [2.604, 9.813, 4.889], [5.683, 4.35, 0.803], [8.614, 6.156, 3.126], [10.741, 0.223, 3.917], [2.13, 11.141, 13.788], [13.922, 9.858, 8.245], [2.221, 0.857, 10.192], [7.502, 2.088, 3.949], [0.986, 10.118, 11.395], [2.9, 1.964, 6.164], [5.078, 13.249, 5.36], [6.75, 3.529, 8.364], [0.896, 13.552, 3.751], [11.191, 6.463, 7.472], [10.766, 9.002, 12.344], [3.881, 0.494, 1.538], [12.65, 10.461, 4.986], [5.273, 5.512, 4.99], [11.238, 9.772, 8.871], [12.507, 7.409, 2.819], [4.314, 11.512, 9.894], [7.637, 11.293, 7.998], [9.718, 0.49, 7.907], [7.302, 7.912, 13.768], [6.54, 9.431, 4.273], [10.844, 12.234, 10.11], [13.738, 6.354, 10.44], [10.434, 5.036, 13.183], [2.462, 6.919, 13.72], [2.681, 7.47, 3.399], [4.06, 9.155, 0.114], [5.364, 7.59, 8.081], [10.519, 2.634, 6.293], [0.134, 3.989, 7.86], [1.412, 4.07, 3.237], [2.567, 7.883, 7.725], [11.802, 3.323, 2.45], [7.694, 11.736, 11.895], [13.24, 13.958, 7.505], [9.738, 10.519, 2.276], [13.844, 9.594, 1.504], [5.789, 1.597, 12.159], [3.66, 4.538, 10.441], [9.485, 0.914, 13.983], [11.496, 5.117, 4.77]]}}, "run_times": ["a learned potential's quench at 0.5 K/ps in LAMMPS, 4 melts to a run, 4 runs (400 atoms): 5,349 to 6,438 s each on 4 vCPUs (AMD EPYC).", "a learned potential's quench of 6 small cells in LAMMPS (82 atoms): 250 s on 4 vCPUs (AMD EPYC).", "r²SCAN-D3 relaxation, 6 runs (82 atoms): 248 to 708 s each on 16 vCPUs (AMD EPYC, Intel Xeon).", "r²SCAN-D3 single point, 6 runs (82 atoms): 13 to 23 s each on 16 vCPUs (AMD EPYC, Intel Xeon).", "HSE06 single point, 6 runs (82 atoms): 27 to 45 s each on 16 vCPUs (AMD EPYC)."]}